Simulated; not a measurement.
{"formula": "Cs4Pa3US12", "space_group": "Im-3m", "property": "magnetic ground state among collinear orders", "method": {"name": "r²SCAN+rVV10", "program": "dft", "known_error": "On compounds of Ce, Yb and the actinides in our tests, it told rightly whether a magnet has a net moment or is an antiferromagnet in 29 of 41, and gave moments to 30 of 43 that have no magnetic order. Its competing phases and elements may have used any of our builds. Put on one zero, their energies agreed within 0.13 meV per atom in nine of ten, but about one magnetic run in fifty ended in another state."}, "notes": ["The moments are spins alone, and a site's is that within a sphere whose radius is about 0.4 of its atom's shortest bond.", "A label such as S2 counts that element's sites, in the structure's order.", "The values with spin–orbit coupling rest on a further run, with no atom moved and the spins started along c. All the others leave it out. A small change in an actinide's spin doesn't show that the coupling matters little.", "Few compounds of Pa have been made, so a missing competing phase is likelier than usual.", "A partly filled 5f shell has several states in r²SCAN, and a calculation can end in one that is up to 0.1 eV per atom above the lowest, with another gap and another ranking of the magnetic orders.", "The moments on uranium are the spins alone, without the orbital moment, which opposes the spin and is usually as large or larger. The real moments on uranium, and their order, may be quite different, or they may vanish.", "r²SCAN puts the filled 5f levels of uranium too high and the empty ones too low, so the real gap may be much wider than r²SCAN's.", "With spin–orbit coupling a gap in r²SCAN+rVV10 is usually too narrow, so it needn't be nearer the real one than the gap without."], "caution": "Some of these results are doubtful; see the notes after them.", "values": {"magnetic_order": "antiferromagnetic", "kind_of_order_is_decided_in_this_method": true, "net_moment_μB_per_formula_unit": 0.0, "site_moments_μB": {"U": [1.18, -1.18], "S2": [0.04, -0.04]}, "with_spin_orbit": {"sizes_of_spin_moments_μB": {"U": 1.08}}, "without_it_on_the_same_k_points": {"sizes_of_spin_moments_μB": {"U": 1.19}}, "list_of_orders": [{"order": "the ground state's order (spins opposed in half of the U–U pairs at 9.10 Å)", "energy_meV_per_magnetic_atom": -2.8}, {"order": "parallel spins", "energy_meV_per_magnetic_atom": 0}, {"order": "spins opposed in all of the U–U pairs at 9.10 Å", "energy_meV_per_magnetic_atom": 0.0}, {"order": "no moments", "energy_meV_per_magnetic_atom": 855}]}, "structure": {"cell": {"a": 10.511}, "sites": [["Cs", "8c", 0.25, 0.25, 0.25], ["Pa", "6b", 0, 0.5, 0.5], ["U", "2a", 0, 0, 0], ["S", "12d", 0.25, 0, 0.5], ["S", "12e", 0.2491, 0, 0]], "relaxed_in": "r²SCAN+rVV10", "starting_structure": "a calculated one from the Alexandria database"}, "ground_state": {"method": "r²SCAN+rVV10", "program": "dft", "energy_above_hull_meV_per_atom": 0}, "notes_on_the_results": {"notes": ["By their coarse meshes of k-points, the list's energies can be several meV off.", "Spins are opposed in half of the U–U pairs at 9.10 Å and in 2/3 at 10.51 Å. The spins form alternating (110) layers, 7.4 Å apart. With its spins parallel, the net moment is 1.00 μB per formula unit, which counts the spin outside the spheres too.", "This is the lowest state found from four collinear starts. The list's distances and energies, per U, are from rougher runs with fewer k-points, on the structure relaxed from parallel spins. With the full k-points, and relaxed only where that promised a gain, this state lies 1.5 meV per U below parallel spins. Relaxing this order promised next to no gain, so its structure is the one to which the parallel start relaxed. In the list, the state at +855 is a metal.", "The ground state's band edges weren't searched for again with spin–orbit coupling, so its gap with that may be too wide."]}}